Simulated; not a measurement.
{"material": "Fm-3m Pd(100) on Pm-3m LaMg(100)", "family": "joints between two conductors", "design": {"substrate": "LaMg", "film": "Pd", "fit": 1}, "method": "One abrupt interface between two stoichiometric slabs in vacuum, at 0 K, with the film strained to the substrate. Indices are on the axes of each space group's standard setting. Each crystal was relaxed beforehand in r²SCAN+rVV10 in VASP. The learned potential PET-MAD ranked its faces and endings, and with D3 chose the arrangement, and but for magnetic metals and some other magnets set the film's thinning and inner displacements and each slab's far face, which DFT holds as they are. r²SCAN+rVV10 in our DFT code (PAW, 480 eV, dipole correction) relaxed up to 6 Å on each side of the interface, and the same atoms of each slab alone, for up to three pairs of endings. The values are those of the pair with the highest work of separation less the cost of its two cuts, which is the potential's less what the bare slabs gain in DFT.", "check_against_measurements": {"summary": "The works were compared with published values for 30 pairs. The 6 pairs of solid elements, whose values rest on estimated surface energies, were 0.27 J/m² off (root mean square), but the 24 of a metal on a carbide, nitride or boride, mostly measured as liquid drops and then raised by 28% (the median by which the solid metals' calculated surface energies exceed their liquids' measured surface tensions), were 1.3 J/m² too high on average, and their differences hardly beat predicting none (1.15 against 1.26 J/m²). The work functions of 41 faces, nearly all of elements, were 0.31 eV off, and 0.11 eV too low on average. Works between other compounds, and the distance, are unchecked. About a fifth of the library was added after this comparison: most of its magnets, ordered alloys and semimetals, every crystal of over 24 atoms, and those with Pr, Nd or a noble gas.", "properties": {"work of separation": {"bar": "missed, with an error in a change of 1.18 J/m², against a bar of 0.45 and 1.44 for predicting no change", "least_change_taken_as_resolved": "1.45 J/m²"}, "contact potential": {"bar": "missed, with an error in a change of 0.41 eV, against a bar of 0.30 and 0.82 for predicting no change", "least_change_taken_as_resolved": "0.45 eV"}}}, "warnings": ["Nothing tests how far the two crystals would react in time, or whether this interface could be grown. Other faces, endings or oxygen contents can give very different values."], "substrate": {"formula": "LaMg", "space_group": "Pm-3m", "lattice_lengths_A": [3.963, 3.963, 3.963], "face": "(100)", "cells_in_the_ending": 1, "outer_planes_before_relaxing": "La, Mg at 2.0 Å", "on_the_relaxed_bare_face": "each element's outermost atom lies at a depth of 0.0 Å for La and 1.9 Å for Mg", "bare_work_function_eV": 2.52}, "film": {"formula": "Pd", "space_group": "Fm-3m", "lattice_lengths_A": [3.897, 3.897, 3.897], "face": "(100)", "cells_in_the_ending": 1, "outer_planes_before_relaxing": "Pd, Pd at 1.9 Å", "note": "The lattice lengths are the unstrained crystal's, and the bare levels the strained film's.", "bare_work_function_eV": 5.16}, "fit": "2 cells of Pd(100) on 1 of LaMg(100), with [010] along [010], in 15.7 Å² and 18 atoms; the film is strained by +1.7% and +1.7% in the plane and −2.7% along its normal", "values": {"work_of_separation_J_per_m2": 4.16, "shortest_distance_across_A": 2.77, "contact_potential_eV": 2.64}, "standard_errors": {}, "definitions": {"work_of_separation_J_per_m2": "The energy to part the interface into two relaxed slabs, with the film still strained.", "shortest_distance_across_A": "The shortest distance between an atom of the substrate and one of the film.", "contact_potential_eV": "The film's work function less the substrate's, on the bare faces that join."}, "search": ["the learned potential PET-MAD, with D3's dispersion, relaxed 32 placings of 2 pairs of endings, and has a work of separation of 4.26 J/m² for this one", "LaMg ends, before relaxing and in one cell of its face, in La, Mg at 2.0 Å"], "other_endings": ["in the same DFT with LaMg ending in Mg, La at 2.0 Å, which ranks 0.35 J/m² behind: contact potential +1.66 eV and work of separation 3.81 J/m², with a bare work function of 3.50 eV for LaMg and Pd–Mg nearest across (its joined cell's furthest atom, of Mg, moved 0.55 Å)"], "bonding": "shortest distance across 2.77 Å (Pd–La, the film's atom first); contacts within 1.17 times their covalent radii and 0.7 Å of both atoms' shortest: Pd–La 25.5 per nm² at 2.77–2.81 Å", "structure": {"cell_A": [[3.963, 0.0, 0.0], [0.0, 3.963, 0.0], [0.0, 0.0, 34.56]], "symbols": "Mg La Mg La Mg La Pd Pd Pd Pd Pd Pd Pd Pd Pd Pd Pd Pd", "substrate_atoms": 6, "positions_from_the_learned_potential_A": [[1.98, 1.97, 6.5], [0.0, 3.96, 8.48], [1.98, 1.98, 10.46], [0.0, 3.96, 12.4], [1.99, 1.98, 14.3], [0.0, 3.96, 16.62], [3.93, 3.96, 28.06], [3.93, 1.98, 26.19], [3.93, 3.96, 24.32], [3.93, 1.98, 22.44], [3.93, 3.96, 20.55], [3.92, 1.98, 18.58], [1.95, 1.98, 28.06], [1.95, 3.96, 26.19], [1.95, 1.98, 24.32], [1.95, 3.96, 22.44], [1.94, 1.98, 20.53], [1.95, 3.96, 18.58]], "relaxed_positions_A": [[1.98, 1.97, 6.5], [0.0, 3.96, 8.48], [1.98, 1.98, 10.46], [0.0, 3.96, 12.41], [1.98, 1.98, 14.29], [0.0, 3.96, 16.63], [3.93, 3.96, 28.08], [3.93, 1.98, 26.21], [3.93, 3.96, 24.34], [3.93, 1.98, 22.47], [3.93, 3.96, 20.59], [3.93, 1.98, 18.59], [1.95, 1.98, 28.08], [1.95, 3.96, 26.21], [1.95, 1.98, 24.34], [1.95, 3.96, 22.47], [1.95, 1.98, 20.55], [1.95, 3.96, 18.59]], "largest_force_eV_per_A": 0.013}, "run_times": ["structure search with the learned potential PET-MAD and D3 (18 atoms): 59 s on 16 vCPUs (AMD EPYC).", "r²SCAN+rVV10 relaxation of a slab in our DFT code, 3 runs (12 to 18 atoms): 23 to 46 s each on 16 vCPUs (Intel Xeon).", "r²SCAN+rVV10 single point of a slab in our DFT code, 3 runs (12 to 18 atoms): 28 to 41 s each on 16 vCPUs (Intel Xeon).", "r²SCAN+rVV10 relaxation of a slab in our DFT code, 2 runs (6 atoms): 44 to 55 s each on 16 vCPUs (AMD EPYC, Intel Xeon).", "r²SCAN+rVV10 single point of a slab in our DFT code, 2 runs (6 atoms): 23 to 24 s each on 16 vCPUs (AMD EPYC, Intel Xeon)."]}